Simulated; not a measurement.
{"formula": "In2O3", "space_group": "Ia-3", "property": "a dopant's or impurity's charge states, levels and formation energy", "of": {"defect": "Re on In's site", "site": ["In", "24d", 0.2839, 0, 0.25]}, "series": ["Guests on In's site in In2O3 (Ia-3)", "Re on In's site in different crystals"], "results": {"r²SCAN": {"method": {"name": "r²SCAN supercell at one k-point, searched from several starting structures in PBEsol, corrected for its size, and set against HSE06's band edges, with the energies of the states that are stable or nearly so from a larger supercell of 160 atoms", "program": "VASP 6.6.1 for the supercells and the alignment of the band edges, and our DFT code for the host's permittivities, gap in HSE06 and competing phases, with our own scripts for the search, the relaxations and the size correction", "known_error": "As it's run here, against 33 measured levels of 4d and 5d metals on a site (21 in Si or Ge), this method was 0.18 eV off on average, or 14% of the gap (35% at worst), and mostly too high, where guessing mid-gap is 26% off. Any that it didn't find in the gap (5) count as at its edge. That passed our mark. The tests of the method as it's run here weren't blind: the calculation, and our rules for which values count, were refined after results on those cases had been seen, though nothing was fitted to them. Formation energies were checked only for 8 interstitial 3d metals in Si, and were 0.43 eV (16%) from measured ones on average, and mostly too low.", "formation_energies": "They are VASP's, all lowered by 0.49 eV, which is our DFT code's difference from it on single points at a charge of +3, each with its own elements. That is because VASP's PAW files here are lighter. At a charge of +2 the shifted energy still lies about 0.18 eV below our DFT code's. The codes' difference can change with the guest's valence and bonds, so at another charge most of that shift may not apply."}, "values": {"host_band_gap_in_HSE06_eV": 2.6, "stable_charges": [4, 3, 2, 1], "further_charges_may_be_stable": true, "transition_levels": [{"charges": "+4/+3", "above_valence_band_eV": 0.76, "below_conduction_band_eV": 1.84}, {"charges": "+3/+2", "above_valence_band_eV": 1.51, "below_conduction_band_eV": 1.09}, {"charges": "+2/+1", "above_valence_band_eV": null, "below_conduction_band_eV": null}], "formation_energy_with_fermi_level_at_valence_band_top_eV": {"+4": -6.86, "+3": -6.1, "+2": -4.59, "+1": null}, "formation_energy_with_fermi_level_in_mid_gap_eV": -2.19, "growth_for_these_energies": {"favours_the_defect": "most", "chemical_potentials_from_elements_at_0_K_eV": {"Re": 0.0, "In": -0.93}, "in_equilibrium_with": ["elemental Re", "solid ReO₂ from the Materials Project"]}, "unpaired_electrons": {"+4": 0, "+3": 1, "+2": 2}, "capture_of_a_carrier": {"charge_before": 2, "captures": "hole", "zero_phonon_line_eV": 1.51, "relaxation_energy_eV": 0.87, "mean_phonon_energy_meV": 65, "huang_rhys_factor": 13.3, "classical_barrier_to_nonradiative_capture_eV": 0.12, "emission_peak_if_radiative_eV": 0.64, "emission_width_at_300_K_eV": 0.61}}, "bader_charges": {"method": "Bader's partition of r²SCAN's density in our DFT code, on VASP's structures and spins, in units of e. They are usually much smaller than formal charges.", "by_the_cell's_charge": {"+4": {"guest": 3.05, "atom_that_it_replaces": 1.95, "nearest_neighbours": [{"element": "O", "count": 6, "mean_charge": -1.12, "in_the_perfect_crystal": -1.3}]}, "+3": {"guest": 2.82, "atom_that_it_replaces": 1.95, "nearest_neighbours": [{"element": "O", "count": 6, "mean_charge": -1.17, "in_the_perfect_crystal": -1.3}]}, "+2": {"guest": 2.55, "atom_that_it_replaces": 1.95, "nearest_neighbours": [{"element": "O", "count": 6, "mean_charge": -1.21, "in_the_perfect_crystal": -1.3}]}}}, "second_code": {"method": "Our DFT code repeated the stable states in r²SCAN as single points on VASP's structures and spins, with its own PAW files and its own energies of the elements. It then searched each for a lower electronic state, with the spin free and the atoms held. The structures, the band edges, any change in a larger supercell and any hydrogen-like estimate are taken from the first calculation, so those aren't checked.", "levels_above_valence_band": {"(+4/+3)": {"VASP_eV": 0.76, "dft_eV": 0.91, "difference_as_percent_of_the_gap": 5.8}, "(+3/+2)": {"VASP_eV": 1.51, "dft_eV": 1.69, "difference_as_percent_of_the_gap": 6.9}}, "formation_energy_from_the_elements_in_mid_gap": {"dft_eV": -1.26, "difference_as_percent": -63.1}, "search_by_charge": {"+4": "It found no state more than 0.05 eV lower.", "+3": "It found no state more than 0.05 eV lower.", "+2": "It found no state more than 0.05 eV lower."}}, "g0w0": {"method": "Our DFT code ran G₀W₀ from r²SCAN, without spin–orbit coupling, on the host's own cell, with a k-mesh of 2×2×2, and on the defect's closed shells, with the supercell's 80 sites and one k-point. A closed shell's quasiparticle gives the level with the atoms held, and our own code corrects that for the cell's size, taking its charge as a point. VASP's energy of the relaxation that follows is added where an electron leaves, and subtracted where one arrives. A level that takes several electrons at once is the mean of its steps. These levels weren't converged in the cell's size or checked against measurements, and a d or f level can depend strongly on the functional from which G₀W₀ starts.", "host's_gap_eV": 2.88, "levels": {"(+4/+3)": {"r²SCAN's_level_as_percent_of_HSE06's_gap": 29, "G₀W₀'s_level_above_its_valence_band_eV": 0.65, "as_percent_of_its_gap": 23, "steps": [{"from_charge": 4, "to_charge": 3, "G₀W₀'s_level_with_the_atoms_held_eV": 1.35, "r²SCAN's_relaxation_energy_eV": 0.68, "change_in_a_larger_supercell_eV": -0.02}]}}}}, "HSE06": {"method": {"name": "HSE06 supercell at one k-point, with the atoms relaxed from where r²SCAN left them after a search in PBEsol, and corrected for its size, with r²SCAN's changes of energy in a larger supercell of 160 atoms", "program": "Our DFT code, after the semilocal runs in VASP 6.6.1, with our own scripts for the search, the relaxations and the size correction", "known_error": "As it's run here, against 33 measured levels of 4d and 5d metals on a site (21 in Si or Ge), this method was 0.12 eV off on average, or 10% of the gap (32% at worst), and mostly too high, where guessing mid-gap is 26% off. Any that it didn't find in the gap (6) count as at its edge. That passed our mark. The tests of the method as it's run here weren't blind: the calculation, and our rules for which values count, were refined after results on those cases had been seen, though nothing was fitted to them."}, "values": {"host_band_gap_eV": 2.61, "stable_charges": null, "transition_levels": [{"charges": "+4/+3", "above_valence_band_eV": 0.69, "below_conduction_band_eV": 1.92}, {"charges": "+3/+2", "above_valence_band_eV": 1.56, "below_conduction_band_eV": 1.04}, {"charges": "+2/+1", "above_valence_band_eV": null, "below_conduction_band_eV": null}, {"charges": "+1/0", "above_valence_band_eV": null, "below_conduction_band_eV": null}], "capture_of_a_carrier": {"charge_before": 2, "captures": "hole", "zero_phonon_line_eV": 1.56, "relaxation_energy_eV": 1.1, "mean_phonon_energy_meV": 67, "huang_rhys_factor": 16.3, "classical_barrier_to_nonradiative_capture_eV": 0.05, "emission_peak_if_radiative_eV": null, "emission_width_at_300_K_eV": null}}}, "DD-RSH-CAM": {"method": {"name": "DD-RSH-CAM supercell at one k-point, with the atoms relaxed from where r²SCAN left them after a search in PBEsol, and corrected for its size, with r²SCAN's changes of energy in a larger supercell of 160 atoms", "program": "Our DFT code, after the semilocal runs in VASP 6.6.1, with our own scripts for the search, the relaxations and the size correction", "known_error": "As it's run here, against 31 measured levels of 4d and 5d metals on a site (21 in Si or Ge), this method was 0.17 eV off on average, or 13% of the gap (32% at worst), and mostly too high, where guessing mid-gap is 25% off. Any that it didn't find in the gap (6) count as at its edge. That passed our mark. It gave no value for 2 more. The tests of the method as it's run here weren't blind: the calculation, and our rules for which values count, were refined after results on those cases had been seen, though nothing was fitted to them."}, "values": {"host_band_gap_eV": 3.68, "stable_charges": null, "transition_levels": [{"charges": "+4/+3", "above_valence_band_eV": 1.22, "below_conduction_band_eV": 2.45}, {"charges": "+3/+2", "above_valence_band_eV": 2.11, "below_conduction_band_eV": 1.56}, {"charges": "+2/+1", "above_valence_band_eV": null, "below_conduction_band_eV": null}, {"charges": "+1/0", "above_valence_band_eV": null, "below_conduction_band_eV": null}], "capture_of_a_carrier": {"charge_before": 2, "captures": "hole", "zero_phonon_line_eV": 2.11, "relaxation_energy_eV": 1.16, "mean_phonon_energy_meV": 72, "huang_rhys_factor": 16.2, "classical_barrier_to_nonradiative_capture_eV": 0.2, "emission_peak_if_radiative_eV": 0.96, "emission_width_at_300_K_eV": 0.72}}}}, "formation_energy_from_the_elements_in_mid_gap": {"about": "The guest comes from its element at 0 K, and any atom that it replaces returns to its own, so no compound limits their chemical potentials. The Fermi level is in the middle of HSE06's gap, and each method has its own lowest charge there. The elements have r²SCAN's structures and magnetic orders in each method, but for weak moments and moves worth under 0.05 eV, and any change that r²SCAN found in a larger supercell is added in each. Unless it's noted otherwise, the r²SCAN and rev-vdW-DF2 values are VASP's, shifted by our DFT code's difference from it on single points in r²SCAN. The HSE06 value comes from the same code and supercells as its levels, with no dispersion forces. The rev-vdW-DF2 value comes from single points in VASP on r²SCAN's structures and spins, at each charge within 0.5 eV of the lowest in r²SCAN. HSE06's and rev-vdW-DF2's formation energies haven't been checked against measurements. The shift of VASP's values is 0.49 eV downwards.", "r²SCAN": {"program": "VASP, shifted towards our DFT code", "charge": 3, "energy_eV": -1.26}, "HSE06": {"no_value": "It isn't settled in this method."}, "rev-vdW-DF2": {"program": "VASP, shifted towards our DFT code", "charge": 3, "energy_eV": -1.52}, "agreement": {"on_the_sign": "they agree", "spread_eV": 0.26, "spread_as_percent_of_the_mean_size": 19}}, "explaining_quantities": {"about": "These are for the first supercell, and the charges that came out stable, except those whose energy is only an estimate. Each functional relaxes from the last one's structure, and stops once it's predicted to gain under 8 meV more (16 in r²SCAN, after its first step), so distances may be a few hundredths of an Å off its own minimum, or still the last one's. One k-point can split bonds that should be equal, by as much as 6% for a soft centre in a narrow gap, and so a splitting of that size doesn't show a real distortion. A guest's move off its site may be false too. Orbitals are Kohn–Sham ones at the supercell's one k-point, which misses the band edges, and count from that functional's own valence-band top with no correction for the cell's charge, so they aren't transition levels. The nearest atoms needn't all be bonded.", "host_band_edges_on_r²SCAN's_structure_with_the_mean_potentials_aligned": {"r²SCAN": {"valence_band_top_eV": 0.0, "conduction_band_bottom_eV": 1.66}, "HSE06": {"valence_band_top_eV": -0.75, "conduction_band_bottom_eV": 1.85}}, "host_static_permittivity_in_r²SCAN_principal_values": [10.5, 10.5, 10.5], "r²SCAN": {"moments_and_shares": "within VASP's atomic spheres", "nearest_atoms_of_the_replaced_atom_Å": {"O": [2.14, 2.14, 2.21, 2.21, 2.23, 2.23]}, "by_charge": {"+4": {"nearest_atoms_Å": {"O": [1.83, 1.84, 1.84, 1.84, 2.07, 2.07]}, "guest_off_its_site_Å": 0.04, "largest_move_of_a_host_atom_Å": 0.42, "the_cell's_moment_μB": 0, "highest_filled_orbital": {"eV": -0.12, "percent_on_the_guest": 0}, "lowest_empty_orbital": {"eV": 1.25, "percent_on_the_guest": 63}}, "+3": {"nearest_atoms_Å": {"O": [1.84, 1.85, 1.9, 1.9, 2.12, 2.12]}, "guest_off_its_site_Å": 0.05, "largest_move_of_a_host_atom_Å": 0.42, "the_cell's_moment_μB": 1, "moment_on_the_guest_μB": 0.8, "highest_filled_orbital": {"eV": 0.92, "percent_on_the_guest": 61}, "lowest_empty_orbital": {"eV": 1.75, "percent_on_the_guest": 63}}, "+2": {"nearest_atoms_Å": {"O": [1.94, 1.95, 1.96, 1.96, 2.11, 2.11]}, "guest_off_its_site_Å": 0.02, "largest_move_of_a_host_atom_Å": 0.27, "the_cell's_moment_μB": 2, "moment_on_the_guest_μB": 1.6, "highest_filled_orbital": {"eV": 1.23, "percent_on_the_guest": 62}, "lowest_empty_orbital": {"eV": 2.48, "percent_on_the_guest": 35}}}}, "HSE06": {"moments_and_shares": "Hirshfeld's and Voronoi's, in our DFT code", "nearest_atoms_of_the_replaced_atom_Å": {"O": [2.14, 2.14, 2.2, 2.21, 2.22, 2.23]}, "by_charge": {"+4": {"is_settled": false, "nearest_atoms_Å": {"O": [1.8, 1.8, 1.81, 1.81, 2.07, 2.07]}, "guest_off_its_site_Å": 0.05, "largest_move_of_a_host_atom_Å": 0.45, "the_cell's_moment_μB": 0, "highest_filled_orbital": {"eV": -0.12, "percent_on_the_guest": 0}, "lowest_empty_orbital": {"eV": 2.48, "percent_on_the_guest": 51}}, "+3": {"is_settled": false, "nearest_atoms_Å": {"O": [1.81, 1.81, 1.87, 1.87, 2.13, 2.13]}, "guest_off_its_site_Å": 0.06, "largest_move_of_a_host_atom_Å": 0.46, "the_cell's_moment_μB": 1, "moment_on_the_guest_μB": 0.74, "highest_filled_orbital": {"eV": 1.01, "percent_on_the_guest": 48}, "lowest_empty_orbital": {"eV": 3.18, "percent_on_the_guest": 48}}, "+2": {"is_settled": false, "nearest_atoms_Å": {"O": [1.92, 1.93, 1.93, 1.93, 2.1, 2.1]}, "guest_off_its_site_Å": 0.03, "largest_move_of_a_host_atom_Å": 0.3, "the_cell's_moment_μB": 2, "moment_on_the_guest_μB": 1.49, "highest_filled_orbital": {"eV": 1.36, "percent_on_the_guest": 49}, "lowest_empty_orbital": {"eV": 3.45, "percent_on_the_guest": 1}}}}, "DD-RSH-CAM": {"moments_and_shares": "Hirshfeld's and Voronoi's, in our DFT code", "nearest_atoms_of_the_replaced_atom_Å": {"O": [2.14, 2.14, 2.21, 2.21, 2.22, 2.22]}, "by_charge": {"+4": {"is_settled": false, "nearest_atoms_Å": {"O": [1.79, 1.79, 1.79, 1.79, 2.07, 2.08]}, "guest_off_its_site_Å": 0.04, "largest_move_of_a_host_atom_Å": 0.45, "the_cell's_moment_μB": 0, "highest_filled_orbital": {"eV": -0.13, "percent_on_the_guest": 0}, "lowest_empty_orbital": {"eV": 3.65, "percent_on_the_guest": 52}}, "+3": {"is_settled": false, "nearest_atoms_Å": {"O": [1.8, 1.8, 1.87, 1.87, 2.12, 2.12]}, "guest_off_its_site_Å": 0.04, "largest_move_of_a_host_atom_Å": 0.46, "the_cell's_moment_μB": 1, "moment_on_the_guest_μB": 0.78, "highest_filled_orbital": {"eV": 0.93, "percent_on_the_guest": 47}, "lowest_empty_orbital": {"eV": 4.43, "percent_on_the_guest": 44}}, "+2": {"is_settled": false, "nearest_atoms_Å": {"O": [1.91, 1.91, 1.93, 1.93, 2.09, 2.1]}, "guest_off_its_site_Å": 0.0, "largest_move_of_a_host_atom_Å": 0.3, "the_cell's_moment_μB": 2, "moment_on_the_guest_μB": 1.55, "highest_filled_orbital": {"eV": 1.3, "percent_on_the_guest": 47}, "lowest_empty_orbital": {"eV": 4.56, "percent_on_the_guest": 1}}}}}, "structure": {"host": {"relaxed_in": "r²SCAN", "relaxed_by": "our DFT code", "cell": {"a": 10.157}, "sites": [["In", "8a", 0, 0, 0], ["In", "24d", 0.2839, 0, 0.25], ["O", "48e", 0.0954, 0.1401, 0.6322]], "starting_structure": "a measured one from the Crystallography Open Database"}, "defect_in_r²SCAN": {"supercell_vectors_Å": [[0.0, 0.0, -10.157], [0.0, 10.157, 0.0], [10.157, 0.0, 0.0]], "the_16_nearest_atoms_from_the_guest_by_charge_Å": {"+4": [["O", 0.54, -1.14, 1.33], ["O", 0.54, 1.14, -1.34], ["O", -1.35, -0.82, -0.95], ["O", -1.35, 0.82, 0.94], ["O", 1.18, 1.3, 1.08], ["O", 1.18, -1.31, -1.09], ["In", 2.32, 0.05, 2.56], ["In", 2.32, -0.05, -2.56], ["In", -0.28, 2.25, 2.62], ["In", 2.3, 2.58, -0.3], ["In", -0.28, -2.26, -2.62], ["In", 2.3, -2.58, 0.29], ["O", 3.51, 0.97, -1.11], ["O", 3.51, -0.97, 1.11], ["In", -2.9, -0.02, 2.61], ["In", -2.9, 0.02, -2.61]], "+3": [["O", 0.52, -1.16, 1.34], ["O", 0.52, 1.16, -1.34], ["O", -1.36, -0.87, -1.01], ["O", -1.36, 0.88, 1.01], ["O", 1.23, 1.33, 1.12], ["O", 1.23, -1.33, -1.12], ["In", -0.28, 2.23, 2.58], ["In", -0.28, -2.23, -2.58], ["In", 2.31, 0.06, 2.55], ["In", 2.31, -0.06, -2.55], ["In", 2.29, -2.56, 0.29], ["In", 2.29, 2.56, -0.29], ["O", 3.52, -0.97, 1.11], ["O", 3.52, 0.97, -1.11], ["In", -2.87, -0.02, 2.59], ["In", -2.87, 0.02, -2.59]], "+2": [["O", 0.63, -1.19, 1.4], ["O", 0.63, 1.19, -1.4], ["O", -1.42, -0.88, -1.02], ["O", -1.42, 0.89, 1.02], ["O", 1.18, -1.33, -1.13], ["O", 1.19, 1.33, 1.12], ["In", 2.24, -0.02, -2.55], ["In", 2.24, 0.02, 2.55], ["In", -0.32, 2.21, 2.56], ["In", 2.24, -2.55, 0.31], ["In", -0.32, -2.21, -2.57], ["In", 2.24, 2.55, -0.31], ["O", 3.52, -0.97, 1.11], ["O", 3.52, 0.97, -1.11], ["In", -2.88, -0.02, 2.57], ["In", -2.88, 0.02, -2.57]]}}}, "notes": {"on all the methods": ["Charges from +4 to 0 were calculated, in a supercell of 80 atoms whose images lie 10.2 Å apart. There, at one mean-value k-point, away from Γ, VASP relaxed 66 defect structures with PBEsol, and then, with r²SCAN, the best at each charge that the defect held. A relaxation stops, often at its first step in the second functional, once it is predicted to gain under 4 meV more in the first or 8 meV in the second (16 after its first step), and that gain is counted. One that runs out of steps may have up to 50 meV left. The size correction (after Kumagai and Oba) uses a static permittivity of 10.5. Of the structures in PBEsol, 20 began from random distortions on the reported site, at charges of +4, +3 and +2. Where PBEsol left other forms near the best there, the lowest few were relaxed in r²SCAN too. That stage found no clearly lower state that is counted. Each of two sites of In had its own search through the charges. The numbers here are for the site In2, on which the defect costs least in PBEsol at a charge of +4.", "The levels on the other site are only for information, and are from r²SCAN's energies in the first supercell, counted from HSE06's valence-band top. On In1 it costs 0.42 eV more in mid-gap, and has (+4/+3) at 0.82 eV; (+3/+2) at 1.36 eV; (+2/+1) at 1.80 eV; (+1/0) not settled. So a lower state on another site may have been missed.", "Only the nearest neighbours are listed, so longer bonds may be left out.", "An element's sites are numbered in the order in which the structure lists them.", "Every value leaves out spin–orbit coupling, which in r²SCAN hardly changes the host's gap. It is strong in the 5d shell of Re, so any level or spin that involves that shell is less sure.", "The host was relaxed with its symmetry kept. On a coarser k-mesh that both codes took, VASP's gap with the supercell's PAW files differs from our DFT code's in HSE06 by +0.003 eV (+0.1%), and in DD-RSH-CAM by −0.003 eV (−0.1%).", "DD-RSH-CAM's share of exact exchange comes from the electronic permittivity in r²SCAN, and wasn't made self-consistent. Fitted to the screening in the random-phase approximation on r²SCAN's bands, its inverse range is 1.40 Å⁻¹.", "The search can still miss a lower structure. In 91 settled defects of a random sample, twelve further random starting structures at each charge that they held lowered the least energy at some Fermi level by over 0.1 eV in 11, in r²SCAN's first supercell. The median of those falls was 0.4 eV (17% of the gap), and the largest 1.9 eV. Counting unstable charges too, 27 of 424 states fell by over 0.1 eV. This record's values include no such further random structures.", "To scale any error here, 0.1 eV is 3.8% of this crystal's gap in HSE06. The tests and other runs of ours that the methods' notes cite mostly used earlier builds of the programs."], "on r²SCAN": ["Aligned by the mean electrostatic potential, HSE06's valence-band top lies 0.75 eV below r²SCAN's, and its conduction-band bottom 0.19 eV above r²SCAN's, whose gap is 1.66 eV with the supercell's settings. Unless it is said below, a deep level stays put while those edges move, so its depth changes by that edge's shift.", "With r²SCAN, VASP also relaxed the states that are stable or nearly so in a larger supercell, of 160 atoms whose images lie 14.4 Å apart, and corrected them likewise. That changed their energies by +0.01 eV at +4, −0.01 eV at +3 and −0.03 eV at +2. The results include those changes, while the structures and the relaxation that follows a capture are the first cell's. Any other charge takes the change of the nearest one that was repeated. Counting from the valence-band top, the first cell alone gave (+4/+3) at 0.79 eV; (+3/+2) at 1.53 eV; (+2/+1) not settled; (+1/0) not settled.", "The level (+2/+1) isn't given: a further electron may well be held like the one before it, but this method can't show how deeply. It isn't known whether the defect can turn negative.", "At a charge of +4, it has 6 O at 1.83 to 2.07 Å, where In had 6 O at 2.14 to 2.23 Å. At a charge of +3, with one unpaired electron and 79% of the atoms' spin on one Re, it has 6 O at 1.84 to 2.12 Å, where In had 6 O at 2.14 to 2.23 Å. At a charge of +2, with two unpaired electrons and 84% of the atoms' spin on one Re, it has 6 O at 1.94 to 2.11 Å, where In had 6 O at 2.14 to 2.23 Å.", "At a charge of +2 the defect can capture a hole from the valence-band top, which frees 1.51 eV. The atoms then move, by 1.9 amu^½ Å in mass-weighted distance, and give 0.87 eV to phonons, so the emission peaks at 0.64 eV. Of that relaxation, 0.31 eV is the correction for the cell's size, mostly for the ions' polarisation beyond it. The motion and its forces are only those within the cell. By the forces that set off that motion, the phonons' mean energy is 65 meV, and so the Huang–Rhys factor is 13. That makes the band 0.56 eV wide at half its height in the cold, and 0.61 eV at 300 K. The two states' parabolas cross 0.12 eV up, which is the classical barrier to capture without light. Any error in HSE06's gap passes into these energies. Stiff modes rule the phonons' mean energy, so the Huang–Rhys factor is a lower bound. This isn't the light of a transition within Re's own d or f shells, which wasn't calculated. The hole is taken from its band's edge, though by this method it first traps itself in this crystal, by 0.34 eV, which would lower the zero-phonon line by as much. In our tests of an earlier version of this method in GaN, emission peaks were 0.15 to 0.9 eV too low, or 4 to 26% of its gap.", "Where Re has a partly filled d or f shell, its levels are less sure, since r²SCAN misplaces such a shell.", "Whether a charge more negative than +1 is stable isn't known, since that turns on an energy that this method can't give.", "These numbers aren't settled, and are only for information. With the Fermi level at the valence-band top, the formation energy came out at −2.08 eV or less at a charge of +1 and 0.49 eV or less at 0. A bound isn't a run's energy, but that of the next charge with a weakly bound carrier added.", "O₂ is taken as no richer than at 1000 K and 1 bar, and all else is at 0 K. With the Fermi level less than 2.29 eV above the valence-band top its energy is below zero, so it would form until it had pushed the Fermi level back.", "The size correction reaches 2.2 eV in the first supercell, so the energy at a charge of +4 is less sure. HSE06 often makes so wide a gap too narrow, by a few tenths of an eV or, in the widest, by over 2 eV, so levels may lie further from one edge or both than is given, and one just inside the true gap may be missed. The edges' error also passes into the formation energies of charged states, and of those with a shallow or localised carrier.", "The chemical potentials rest on energies at 0 K in r²SCAN, by our DFT code, of the elements, the host and any competing phases, each relaxed within its symmetry and searched for lower magnetic states in small cells. Those phases were picked from lists of known and predicted crystals by earlier calculations and learned potentials' estimates, so one may have been missed. Unmeasured cells that seem to be only the host with a little of the guest weren't counted."], "on HSE06": ["Our DFT code then relaxed the perfect cell and six of the defect's structures in HSE06, on the same lattice. The perfect cell's atoms hardly moved. The valence-band top and the gap of 2.61 eV are HSE06's by our DFT code for the crystal's own cell, whose atoms were relaxed likewise, but on a k-mesh and with its symmetry kept. That hardly changed the gap.", "At each structure's end our DFT code searched for a lower electronic state, with the net spin free. The atoms were held in that search, so it can miss a state that is lower only once they have moved. At a charge of 0 it found a state 0.70 eV lower, with a net moment of 2.0 μB, which isn't counted, since a carrier is in a band or a wide orbital there, which gains too much by exchange with itself in so small a cell.", "With r²SCAN, VASP also relaxed the states that are stable or nearly so in a larger supercell, of 160 atoms whose images lie 14.4 Å apart, and corrected them likewise. That changed their energies by +0.01 eV at +4, −0.01 eV at +3 and −0.03 eV at +2. HSE06 wasn't run in that cell, and its energies at those charges are given the same changes. Any other charge takes the change of the nearest one that was repeated.", "As the Fermi level rises through the gap, the defect's charge seems to go from +4 to +3, then +2, then +1, then 0. (+4/+3) lies 0.69 eV above the valence-band top and 1.92 eV below the conduction-band bottom. (+3/+2) lies 1.56 eV above the valence-band top and 1.04 eV below the conduction-band bottom. (+2/+1) isn't settled: at a charge of +1, a further electron may well be held like the one before it, but this method can't show by how much. (+1/0) isn't settled: at a charge of +1, a further electron may well be held like the one before it, but this method can't show by how much. It isn't known whether the defect can turn negative.", "Counting from the valence-band top, the study from r²SCAN's energies, in the same gap, has (+4/+3) at 0.76 eV; (+3/+2) at 1.51 eV; (+2/+1) not settled; (+1/0) not settled. Not all of that study's levels are settled.", "At a charge of +4, it has 6 O at 1.80 to 2.07 Å, where In had 6 O at 2.14 to 2.23 Å. At a charge of +3, with one unpaired electron and 74% of the atoms' spin on one Re, it has 6 O at 1.81 to 2.13 Å, where In had 6 O at 2.14 to 2.23 Å. At a charge of +2, with two unpaired electrons and 75% of the atoms' spin on one Re, it has 6 O at 1.92 to 2.10 Å, where In had 6 O at 2.14 to 2.23 Å.", "In HSE06 some of the charge is in a band at a charge of +1, so that state is left out.", "The defect's own relaxation in HSE06 gained 0.11 eV at +4, 0.08 eV at +3, 0.03 eV at +2 and 0.05 eV at 0.", "At a charge of +2 the defect can capture a hole from the valence-band top, which frees 1.56 eV. The atoms then move, by 2.2 amu^½ Å in mass-weighted distance, and give 1.10 eV to phonons, so the emission peaks at 0.47 eV. Of that relaxation, 0.36 eV is the correction for the cell's size, mostly for the ions' polarisation beyond it. The motion and its forces are only those within the cell. By the forces that set off that motion, the phonons' mean energy is 67 meV, and so the Huang–Rhys factor is 16. That makes the band 0.64 eV wide at half its height in the cold, and 0.69 eV at 300 K. The two states' parabolas cross 0.05 eV up, which is the classical barrier to capture without light. Any error in HSE06's gap passes into these energies. Stiff modes rule the phonons' mean energy, so the Huang–Rhys factor is a lower bound. This isn't the light of a transition within Re's own d or f shells, which wasn't calculated. By these energies so much of what the capture frees goes to phonons that it would hardly give light, so its peak and width are only for information. This hybrid's light, as it's calculated here, wasn't checked against measurement.", "Where Re has a partly filled d or f shell, its levels are less sure, since its starting structures and spins come from semilocal functionals, and a hybrid too can misplace such a shell.", "These further numbers aren't settled. States at a charge of +1 and 0 aren't counted, since some of the charge is in a band. If they are counted, then by HSE06's own states, at +4, +3, +2, +1 and 0, (+2/+1) lies 0.36 eV inside the conduction band, and (+1/0) lies 0.59 eV inside the conduction band. The energy of so spread an electron depends on the cell. At its one k-point, the perfect crystal's lowest empty level lies 0.93 eV above the conduction-band bottom, and the electron gains up to 0.12 eV by exchange with itself.", "HSE06 often makes so wide a gap too narrow, by a few tenths of an eV or, in the widest, by over 2 eV, so levels may lie further from one edge or both than is given, and one just inside the true gap may be missed."], "on DD-RSH-CAM": ["Our DFT code then relaxed the perfect cell and six of the defect's structures in DD-RSH-CAM, on the same lattice. The perfect cell's atoms moved by up to 0.01 Å, which gained 0.03 eV, and the defect's structures were given the same moves beforehand. The valence-band top and the gap of 3.68 eV are DD-RSH-CAM's by our DFT code for the crystal's own cell, whose atoms were relaxed likewise, but on a k-mesh and with its symmetry kept. That hardly changed the gap. DD-RSH-CAM's share of exact exchange falls from 100% at short range to 23% at long range, which is the inverse of the crystal's electronic permittivity, and is half way between at 0.3 Å.", "At each structure's end our DFT code searched for a lower electronic state, with the net spin free. The atoms were held in that search, so it can miss a state that is lower only once they have moved. At a charge of 0 it found a state 1.43 eV lower, with a net moment of 4.0 μB, which isn't counted, since a carrier is in a band or a wide orbital there, which gains too much by exchange with itself in so small a cell.", "With r²SCAN, VASP also relaxed the states that are stable or nearly so in a larger supercell, of 160 atoms whose images lie 14.4 Å apart, and corrected them likewise. That changed their energies by +0.01 eV at +4, −0.01 eV at +3 and −0.03 eV at +2. DD-RSH-CAM wasn't run in that cell, and its energies at those charges are given the same changes. Any other charge takes the change of the nearest one that was repeated.", "As the Fermi level rises through the gap, the defect's charge seems to go from +4 to +3, then +2, then +1, then 0. (+4/+3) lies 1.22 eV above the valence-band top and 2.45 eV below the conduction-band bottom. (+3/+2) lies 2.11 eV above the valence-band top and 1.56 eV below the conduction-band bottom. (+2/+1) isn't settled: at a charge of +1, a further electron may well be held like the one before it, but this method can't show by how much. (+1/0) isn't settled: at a charge of +1, a further electron may well be held like the one before it, but this method can't show by how much. It isn't known whether the defect can turn negative.", "Counting from the valence-band top, the study from r²SCAN's energies, in HSE06's gap of 2.6 eV, has (+4/+3) at 0.76 eV; (+3/+2) at 1.51 eV; (+2/+1) not settled; (+1/0) not settled. That puts (+4/+3) 1.84 eV and (+3/+2) 1.09 eV below HSE06's conduction-band bottom. Not all of that study's levels are settled.", "At a charge of +4, it has 6 O at 1.79 to 2.08 Å, where In had 6 O at 2.14 to 2.22 Å. At a charge of +3, with one unpaired electron and 75% of the atoms' spin on one Re, it has 6 O at 1.80 to 2.12 Å, where In had 6 O at 2.14 to 2.22 Å. At a charge of +2, with two unpaired electrons and 78% of the atoms' spin on one Re, it has 6 O at 1.91 to 2.10 Å, where In had 6 O at 2.14 to 2.22 Å.", "In DD-RSH-CAM some of the charge is in a band at a charge of +1, so that state is left out.", "The defect's own relaxation in DD-RSH-CAM gained 0.27 eV at +4, 0.16 eV at +3, 0.06 eV at +2 and 0.03 eV at 0.", "At a charge of +2 the defect can capture a hole from the valence-band top, which frees 2.11 eV. The atoms then move, by 2.2 amu^½ Å in mass-weighted distance, and give 1.16 eV to phonons, so the emission peaks at 0.96 eV. Of that relaxation, 0.36 eV is the correction for the cell's size, mostly for the ions' polarisation beyond it. The motion and its forces are only those within the cell. By the forces that set off that motion, the phonons' mean energy is 72 meV, and so the Huang–Rhys factor is 16. That makes the band 0.68 eV wide at half its height in the cold, and 0.72 eV at 300 K. The two states' parabolas cross 0.20 eV up, which is the classical barrier to capture without light. Any error in DD-RSH-CAM's gap passes into these energies. Stiff modes rule the phonons' mean energy, so the Huang–Rhys factor is a lower bound. This isn't the light of a transition within Re's own d or f shells, which wasn't calculated. This hybrid's light, as it's calculated here, wasn't checked against measurement.", "Where Re has a partly filled d or f shell, its levels are less sure, since its starting structures and spins come from semilocal functionals, and a hybrid too can misplace such a shell.", "These further numbers aren't settled. States at a charge of +1 and 0 aren't counted, since some of the charge is in a band. If they are counted, then by DD-RSH-CAM's own states, at +4, +3, +2, +1 and 0, the metastable (+1/0) lies 0.37 eV below the conduction-band bottom, (+2/0) lies 0.12 eV below the conduction-band bottom and (+2/+1) lies 0.12 eV inside the conduction band. The energy of so spread an electron depends on the cell. At its one k-point, the perfect crystal's lowest empty level lies 0.96 eV above the conduction-band bottom, and the electron gains up to 0.41 eV by exchange with itself.", "In our tests on oxides of Zn, Cd or main-group metals, DD-RSH-CAM's gap was usually wider than the measured one, in nine of them by 0.7 eV on average. So this gap may be too wide, and levels may lie nearer one edge or both than is given."]}, "run_times": ["HSE06 single point, with a search for lower states, in our DFT code (80 atoms): 14 s on one H100.", "HSE06 relaxation, with a search for lower states, in our DFT code, 3 runs (80 atoms): 13 to 33 s each on one H200.", "HSE06 band edges of the host in our DFT code (40 atoms): 54 s on 16 vCPUs (AMD EPYC).", "HSE06 relaxation of the host's own cell in our DFT code (40 atoms): 105 s on 8 vCPUs (AMD EPYC).", "HSE06 band edges of the host in our DFT code (40 atoms): 225 s on 8 vCPUs (Intel Xeon).", "HSE06 relaxation, with a search for lower states, in our DFT code (80 atoms): 26 s on one H100.", "HSE06 relaxation, with a search for lower states, in our DFT code, 3 runs (80 atoms): 748 to 4,523 s each on 8 vCPUs (AMD EPYC, Intel Xeon).", "DD-RSH-CAM single point, with a search for lower states, in our DFT code (80 atoms): 454 s on 8 vCPUs (AMD EPYC).", "DD-RSH-CAM relaxation, with a search for lower states, in our DFT code, 4 runs (80 atoms): 398 to 3,133 s each on 8 vCPUs (AMD EPYC).", "DD-RSH-CAM band edges of the host in our DFT code (40 atoms): 102 s on 16 vCPUs (AMD EPYC).", "DD-RSH-CAM relaxation of the host's own cell in our DFT code (40 atoms): 226 s on 8 vCPUs (Intel Xeon).", "DD-RSH-CAM band edges of the host in our DFT code (40 atoms): 318 s on 8 vCPUs (AMD EPYC).", "DD-RSH-CAM relaxation, with a search for lower states, in our DFT code, 3 runs (80 atoms): 33 to 46 s each on one H200.", "HSE06 single point, with a search for lower states, in our DFT code (80 atoms): 26 s on one H200.", "DD-RSH-CAM single point, with a search for lower states, in our DFT code (80 atoms): 48 s on one H200.", "HSE06 single point of a reference in our DFT code, 2 runs (1 to 2 atoms): 26 to 48 s each on 8 vCPUs (AMD EPYC).", "r²SCAN single point, with a search for lower states, in our DFT code, 4 runs (80 atoms): 42 to 94 s each on 8 vCPUs (AMD EPYC).", "r²SCAN single point of a reference in our DFT code, 2 runs (1 to 2 atoms): 4 to 6 s each on 8 vCPUs (AMD EPYC).", "G₀W₀ of the host in our DFT code (40 atoms): 22 s on 16 vCPUs (AMD EPYC).", "G₀W₀ of a doped supercell in our DFT code (80 atoms): 83 s on 16 vCPUs (AMD EPYC)."]}